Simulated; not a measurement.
{"formula": "Sr3Te2S", "space_group": "I4/mmm", "property": "phonon spectrum", "method": {"name": "harmonic phonons by finite displacements in r²SCAN+rVV10", "program": "The DFT code for the forces and phonopy 4.13 for the interpolation, with our own scripts for the force constants and sums", "known_error": "In our tests of r²SCAN on insulators without moments, the highest optical frequency at Γ, without any longitudinal shift, was typically 1.3% from the measured one (91 crystals) and the entropy at 298 K 1.2% (62), with nine in ten within about 6 and 4%, but one soft polar mode was 30% too low."}, "notes": ["The force constants are from frozen waves at 4 distinct wavevectors, on a superlattice that is at least 9 Å across.", "The LO–TO splitting is from Born charges and ε∞ found by perturbation theory with r²SCAN.", "The optical frequencies at Γ are without the shift of the longitudinal modes.", "On a superlattice under 10 Å across the displacements may be off by 5% or more, since it has few of the long waves on which they rest.", "The sums over the modes are given whether or not the crystal survives to each temperature, and leave out anharmonicity and thermal expansion.", "An instability between the calculated wavevectors could be missed, as could a weak one to a uniform strain.", "The Debye temperature is that of a Debye spectrum with the same mean frequency, and can lie far from the usual one, which rests on the sound waves.", "The dispersion's lines are in the reciprocal axes of the conventional cell, and run from Γ up to the wave that doubles the primitive cell. A point with * is interpolated, which is least sure for the lowest branches, and can make a real mode imaginary. At ζ = 0 the longitudinal modes have their shift for that direction. On a superlattice under 10 Å across, a low mode with * can be off by half or more, as one was in our test of HfVGe.", "Wavevectors q are in the reciprocal axes of the conventional cell.", "The values leave out spin–orbit coupling.", "The remaining notes are on the crystal's structure and ground state.", "The gap in r²SCAN+rVV10 is typically 20 to 30% too narrow, by our tests.", "With spin–orbit coupling a gap in r²SCAN+rVV10 is usually too narrow, so it needn't be nearer the real one than the gap without."], "values": {"has_imaginary_modes": false, "highest_frequency_cm-1": 257, "optical_frequencies_at_gamma_cm-1": [46, 46, 56, 56, 108, 108, 108, 108, 115, 145, 145, 146, 146, 147, 216], "highest_longitudinal_frequency_at_gamma_cm-1": 257, "frequencies_at_zone_boundary_cm-1": {"q = (0, 0, 1)": [31, 31, 33, 33, 58, 58, 72, 75, 90, 108, 108, 145, 145, 146, 146, 146, 155, 254], "q = (1/2, 0, 1/2)": [53, 64, 75, 86, 99, 100, 100, 107, 111, 115, 118, 124, 131, 141, 144, 170, 184, 205], "q = (1/2, 1/2, 0)": [55, 57, 63, 64, 70, 71, 72, 87, 94, 114, 146, 146, 149, 151, 152, 153, 154, 202]}, "dispersion_cm-1": {"(ζ, 0, 0)": {"ζ = 0": [0, 0, 0, 46, 46, 56, 62, 108, 108, 108, 115, 123, 145, 146, 146, 147, 196, 216], "ζ = 1/4*": [38, 47, 64, 69, 71, 74, 83, 99, 102, 113, 125, 136, 136, 139, 144, 160, 191, 209], "ζ = 1/2*": [53, 63, 73, 91, 97, 100, 100, 107, 111, 115, 116, 124, 134, 140, 143, 170, 185, 205], "ζ = 3/4*": [49, 62, 64, 69, 70, 77, 81, 89, 94, 113, 118, 136, 137, 139, 140, 166, 180, 225], "ζ = 1": [31, 31, 33, 33, 58, 58, 72, 75, 90, 108, 108, 145, 145, 146, 146, 146, 155, 254]}, "(ζ, ζ, 0)": {"ζ = 0": [0, 0, 0, 46, 46, 56, 62, 108, 108, 108, 115, 123, 145, 146, 146, 147, 196, 216], "ζ = 1/8*": [27, 28, 52, 53, 65, 68, 73, 98, 104, 116, 117, 134, 137, 148, 148, 154, 189, 212], "ζ = 1/4*": [46, 46, 59, 64, 75, 91, 92, 106, 109, 121, 126, 131, 132, 152, 152, 156, 173, 206], "ζ = 3/8*": [53, 55, 62, 70, 74, 75, 85, 96, 102, 117, 140, 142, 143, 153, 153, 154, 157, 203], "ζ = 1/2": [55, 57, 63, 64, 70, 71, 72, 87, 94, 114, 146, 146, 149, 151, 152, 153, 154, 202]}, "(0, 0, ζ)": {"ζ = 0": [0, 0, 0, 46, 46, 56, 56, 108, 108, 108, 115, 125, 145, 145, 146, 146, 153, 257], "ζ = 1/4*": [9, 9, 20, 45, 45, 56, 56, 103, 108, 108, 111, 130, 145, 145, 146, 146, 153, 256], "ζ = 1/2*": [17, 17, 39, 42, 42, 57, 57, 94, 104, 108, 108, 138, 145, 145, 146, 146, 154, 256], "ζ = 3/4*": [25, 25, 37, 37, 57, 57, 58, 86, 95, 108, 108, 143, 145, 145, 146, 146, 155, 255], "ζ = 1": [31, 31, 33, 33, 58, 58, 72, 75, 90, 108, 108, 145, 145, 146, 146, 146, 155, 254]}}, "density_of_states": {"bin_width_cm-1": 20, "percent_of_modes": [0, 1, 10, 18, 14, 14, 13, 17, 6, 2, 5, 1, 0]}, "mean_frequency_cm-1": 113, "mean_frequency_by_element_cm-1": {"Sr": 109, "Te": 97, "S": 157}, "debye_temperature_of_the_mean_frequency_K": 217, "widest_gap_cm-1": 6, "branch_groups": [{"branches": 17, "range_cm-1": [0, 196], "kinetic_energy_percent": {"Sr": 52, "Te": 35, "S": 12}}, {"branches": 1, "range_cm-1": [202, 257], "kinetic_energy_percent": {"S": 88, "Sr": 11}}], "zero_point_energy_meV_per_atom": 21.0, "vibrational_free_energy_meV_per_atom": {"50 K": 20, "100 K": 14, "200 K": -13, "298 K": -52, "600 K": -215, "1000 K": -491}, "vibrational_entropy_J_per_K_mol_atoms": {"50 K": 6.6, "100 K": 17.8, "200 K": 33.0, "298 K": 42.5, "600 K": 59.7, "1000 K": 72.4}, "isochoric_heat_capacity_J_per_K_mol_atoms": {"50 K": 11.9, "100 K": 19.8, "200 K": 23.4, "298 K": 24.2, "600 K": 24.8, "1000 K": 24.9}, "isochoric_specific_heat_at_298_K_J_per_g_K": 0.264, "mean_on_site_force_constant_N_per_m": {"Sr": 70, "Te": 80, "S": 50}, "rms_displacement_along_one_axis_at_298_K_Å": {"Sr": 0.111, "Te": 0.098, "S": 0.117}, "rms_displacement_along_one_axis_at_0_K_Å": {"Sr": 0.046, "Te": 0.04, "S": 0.061}, "rms_displacement_by_axis_at_298_K_Å": {"Sr": {"c": 0.105, "perpendicular to c": 0.114}, "Te": {"c": 0.1, "perpendicular to c": 0.097}, "S": {"c": 0.096, "perpendicular to c": 0.127}}}, "structure": {"cell": {"a": 4.589, "c": 19.305}, "sites": [["Sr", "2a", 0, 0, 0], ["Sr", "4e", 0, 0, 0.3433], ["Te", "4e", 0, 0, 0.168], ["S", "2b", 0, 0, 0.5]], "relaxed_in": "r²SCAN+rVV10", "starting_structure": "a calculated one from the Alexandria database"}, "ground_state": {"method": "r²SCAN+rVV10", "program": "dft", "energy_above_hull_meV_per_atom": 64, "magnetic_order": "none"}, "notes_on_the_results": {"notes": ["The zone's boundary is listed only where a wave doubles the cell. The softest mode there has 57% of its kinetic energy on Sr and 37% on Te, and moves the atoms mostly perpendicular to c. Sr moves furthest."]}, "run_times": {"this_property": ["r²SCAN+rVV10 single point (6 atoms, 200 k-points): 18 s on 4 vCPUs (Intel Xeon).", "r²SCAN+rVV10 single point, 22 runs: from 6 s (6 atoms, 200 k-points) to 40 s (12 atoms, 100 k-points) on 16 vCPUs, summing to 6.7 min.", "r²SCAN DFPT permittivity and Born charges with their ground state (6 atoms, 72 k-points, further k-points of its own for the field's response): 47 s on 4 vCPUs (Intel Xeon).", "phonopy, phonon spectrum and thermal properties from given force constants (6 atoms): 2 s on 4 vCPUs (AMD EPYC).", "phonopy, phonon density of states from given force constants (6 atoms): 2 s on 4 vCPUs (AMD EPYC).", "phonopy, phonon dispersion from given force constants (6 atoms): 1 s on 4 vCPUs (AMD EPYC).", "Together these used 1.9 vCPU-hours."]}}